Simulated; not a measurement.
{"formula": "Y2MnGe2", "space_group": "C2/m", "property": "electric field gradients and quadrupole couplings", "method": {"name": "r²SCAN", "program": "dft", "known_error": "In our tests on 74 crystals, none a known magnet or with a U, 83 quadrupole couplings lay typically 10% from the measured ones, but small ones can be far off, and in four salts with nearly degenerate d orbitals Fe's Mössbauer splittings were mostly 1.6 to 3 times too large."}, "notes": ["The gradients are for atoms at rest. Vzz is the tensor's principal value of largest size. A coupling is the size of eQVzz/h, for the isotope's tabulated quadrupole moment Q (Stone, IAEA, INDC(NDS)-0833, 2021). A site's number counts its element's sites in the structure's order.", "The gradients are those of the magnetic state, whose order, uneven filling of the orbitals or slight distortion can give a site a gradient or an asymmetry that the structure's symmetry forbids. Where it makes a site's atoms differ, the largest is given. An NQR line leaves out the hyperfine field of that order, which would split it.", "The remaining notes are on the crystal's structure and ground state.", "r²SCAN can give a metal moments that are too large, or that the real one lacks, and can choose the wrong order."], "caution": "Some of these results are doubtful; see the notes after them.", "structure": {"cell": {"a": 10.973, "b": 4.257, "c": 10.195, "beta": 117.63}, "sites": [["Y", "4i", 0.0054, 0, 0.1762], ["Y", "4i", 0.1852, 0, 0.6058], ["Mn", "4i", 0.2777, 0, 0.1342], ["Ge", "4i", 0.3577, 0, 0.9309], ["Ge", "4i", 0.4824, 0, 0.6171]], "relaxed_in": "r²SCAN", "starting_structure": "a calculated one from the Open Quantum Materials Database"}, "values": {"sites": {"Y1": {"Vzz_1e21_V_per_m2": -1.27, "asymmetry": 0.58}, "Y2": {"Vzz_1e21_V_per_m2": -3.44, "asymmetry": 0.48}, "Mn": {"Vzz_1e21_V_per_m2": 1.57, "asymmetry": 0.75, "Vzz_axis": "at 86° to its shortest bond (to Ge)", "isotope": "55Mn", "quadrupole_coupling_size_MHz": 12.5, "highest_NQR_line_MHz": 3.44}, "Ge1": {"Vzz_1e21_V_per_m2": 10.6, "asymmetry": 0.22, "isotope": "73Ge", "quadrupole_coupling_size_MHz": 50.2, "highest_NQR_line_MHz": 8.34}, "Ge2": {"Vzz_1e21_V_per_m2": 10.6, "asymmetry": 0.56, "isotope": "73Ge", "quadrupole_coupling_size_MHz": 50.3, "highest_NQR_line_MHz": 8.17}}}, "ground_state": {"method": "r²SCAN", "program": "dft", "energy_above_hull_meV_per_atom": 0, "magnetic_order": "antiferromagnetic"}, "notes_on_the_results": {"notes": ["By Löwdin's projections, Mn's d orbitals hold 5.58 electrons, and dxy + dx²−y² − (dxz + dyz)/2 − dz² is +0.02, with z along the axis of Vzz. These counts move charge from anions to cations, so they compare only between sites with like neighbours, and to about 0.03 electron. A positive imbalance makes Vzz more positive, but uneven p orbitals, which aren't counted, often outweigh it.", "At Y1, Y2, Ge1 and Ge2, a coarser mesh of k-points may change the gradient by up to a quarter, or by 0.04 × 10²¹ V/m² where it is small."]}, "run_times": {"this_property": ["r²SCAN single point with electric field gradients, 2 runs (10 atoms, spin-polarised): 2.1 min (960 k-points) and 4.5 min (2,304 k-points) on 16 vCPUs (AMD EPYC).", "r²SCAN single point (10 atoms, 480 k-points, spin-polarised): 81 s on 16 vCPUs (AMD EPYC).", "Together these used 2.1 vCPU-hours."]}}